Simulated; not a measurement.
{"material": "amorphous SiO₂/largely crystalline HfO₂ with an oxide layer of P, at 3.6×10¹⁴ cations/cm²", "family": "thinner and thicker dipole layers between amorphous silica and largely crystalline hafnia", "design": {"dopant": "P", "codopant": null, "share": 50, "cations": 4}, "added_cations_1e14_per_cm2": {"P": 3.63}, "method": "Learned potentials made this structure. NEP89 quenched the two films, and PET-MAD relaxed them, and then, with every mass set to 25 u, melted the middle of the stack at 5000 K, held it at 3200 K for 4.5 ps, cooled it to 1400 K in 9 ps and then to 100 K, and relaxed it. r²SCAN at 500 eV (PAW, Γ point, dipole correction) then relaxed it for up to 12 steps, towards 0.12 eV/Å. Atoms tagged 0 stayed where the potentials put them, and those tagged 2 moved as one body. The undoped stacks' and crystalline oxides' values were calculated beforehand in the DFT code, with the same PAW files. A threshold shift is the vacuum step of a blank, which is the same stack with a layer of HfO₂, less this stack's. In trials with P alone, at eight cations a cell, no chain of bonds joined the silica to the hafnia in 3 of 16 cells. The shift of such a cell is that of two separate faces with the oxide between them, and not of a bonded gate stack. The blank's layer has as many cations as this one. What HSE06 adds to the blank is taken from a blank with eight. No cell was tested for whether bonds still join the silica to the hafnia.", "check_against_measurements": "At this dose the method failed its check. With La, Al and Y, mean shifts from the blank were 0.165 V off, where predicting no shift gives 0.166, though the three came out in the measured order. From the stack with no layer, which wasn't the check's zero, they were 0.05 V off. The measured values were interpolated or scaled from other doses, and the other elements and quantities are unchecked at this one. No measured shift was compared for P.", "limits": "There is no silicon channel, gate metal or fixed charge, and the layer was put at the interface by hand. The potentials have no explicit long-range electrostatics. PET-MAD's energies favour large dipoles more than r²SCAN's do, so it probably exaggerates differences between layers. The slab's free faces can set its gap. The melt's height is fixed by an assumed volume for each oxide, which the added thickness mostly repeats.", "note": "This is one small glass. Its step scatters from glass to glass by 0.6 to 1.2 V, depending on the layer, so only the mean of many is a prediction. A state's shares are as the DFT code divides it among the atoms, and another division would give other shares.", "zero_of_the_shifts": "The blank only adds HfO₂ to HfO₂, which should shift nothing, yet its vacuum step lies 0.21 ± 0.05 V from that of the stack with no layer, for an unknown cause. So the zero of these shifts is unsure by about that much, and those from the blank were mostly more negative than the measured ones.", "threshold_shift_of_all_cells_V": {"mean": -0.43, "standard_error": 0.091, "cells": 123, "mean_from_the_stack_with_no_layer": -0.207}, "r2SCAN": {"vacuum_step_hafnia_less_silica_eV": 2.374, "slab_gap_eV": 1.665, "highest_filled_state_shares": {"O": 0.95, "Si": 0.0, "Hf": 0.05, "P": 0.0}, "lowest_empty_state_shares": {"O": 0.66, "Si": 0.32, "Hf": 0.01, "P": 0.01}, "threshold_shift_V": -3.821, "largest_force_left_eV_per_angstrom": 0.107, "dopants": {"P": {"effective_coordination_number": 3.91, "oxygen_bond_angstrom": 1.538, "share_of_its_oxygens_on_Si": 0.25, "share_of_its_oxygens_on_Hf": 0.75}}, "Si_O_Si_bridges": 45, "oxygens_on_one_Si": 5, "O_O_bonds": 0}, "structure_from_the_learned_potentials": {"cell_angstrom": [10.5, 10.5, 29.0], "elements": "O Si O O O O Si O O O Si O O Si O O Si Si Si O O Si O O O Si Si O Si O O O Si O O Si Si O O Si O Si O Si O O O O Si Si O O Si O O Si O O Si O O O O O O O Si O O O Si O O O Hf O O O O O Hf O O Hf O O Hf O O O Hf O O O Hf O O O Hf O Hf O O O O O O O O O O O Hf O O Hf Hf Hf O O Hf O O Hf Hf Hf Hf Hf Hf Hf O O O Hf Hf Hf O O O O O O Hf O O O P P O O P O O P O O O O", "tags": "01001000101100110111010010110011010010011000100000010010000101110110111111221222111211221221211221211122211212222211212222212122211111112111121211111111111111", "positions_angstrom": [[7.891, 5.193, 6.571], [9.241, 1.706, 10.642], [6.822, 0.282, 8.301], [1.609, 0.13, 8.252], [2.006, 1.64, 10.46], [0.536, 1.276, 6.13], [8.693, 3.921, 7.235], [8.406, 7.182, 8.272], [3.483, 9.04, 12.08], [0.491, 7.145, 8.165], [8.942, 4.593, 10.341], [7.735, 1.684, 10.117], [2.058, 3.404, 5.621], [9.74, 7.282, 9.211], [9.911, 6.046, 10.341], [6.97, 8.762, 10.163], [4.563, 2.6, 8.51], [2.228, 8.308, 11.422], [1.024, 5.697, 11.238], [7.882, 5.21, 13.137], [5.439, 8.671, 8.004], [9.817, 9.381, 11.433], [3.94, 5.146, 5.483], [1.858, 6.798, 5.892], [1.805, 5.382, 9.85], [4.308, 0.776, 6.181], [4.282, 4.219, 11.105], [0.898, 9.201, 11.702], [6.03, 9.64, 9.155], [7.02, 7.79, 6.098], [5.994, 9.601, 12.425], [4.061, 1.103, 12.17], [7.302, 1.797, 8.567], [9.726, 8.698, 9.946], [4.41, 7.724, 5.737], [0.564, 7.515, 6.568], [7.023, 8.528, 11.765], [9.622, 7.086, 5.941], [4.414, 2.258, 5.432], [2.709, 1.994, 11.908], [9.508, 0.467, 11.625], [1.221, 1.483, 9.054], [6.127, 2.892, 8.608], [3.434, 6.524, 6.218], [5.598, 4.573, 12.102], [3.928, 3.719, 7.555], [5.436, 10.142, 5.824], [4.317, 1.161, 7.773], [8.194, 6.815, 6.692], [3.628, 3.622, 5.966], [8.135, 2.38, 7.283], [1.791, 6.864, 12.027], [0.884, 2.815, 6.55], [3.536, 6.479, 7.828], [10.139, 1.459, 9.334], [1.424, 10.497, 6.63], [8.848, 4.271, 8.796], [2.868, 0.084, 5.893], [5.616, 8.594, 6.388], [9.371, 3.254, 11.129], [0.703, 9.109, 6.311], [6.439, 6.998, 12.094], [3.116, 3.605, 12.074], [4.888, 10.253, 10.128], [10.112, 3.799, 6.462], [4.225, 2.979, 10.049], [3.073, 6.366, 9.371], [1.507, 2.741, 8.067], [4.217, 5.638, 10.301], [8.584, 8.636, 12.238], [4.606, 10.152, 11.731], [2.69, 7.872, 9.9], [4.178, 6.478, 17.518], [10.414, 8.636, 19.113], [10.094, 0.622, 22.038], [8.346, 10.006, 21.751], [0.935, 1.687, 17.734], [6.594, 9.684, 23.563], [8.345, 7.283, 21.559], [8.341, 2.033, 21.552], [1.443, 3.18, 16.246], [8.821, 6.12, 17.715], [1.823, 9.678, 17.282], [4.843, 8.537, 23.14], [10.186, 6.188, 19.994], [10.211, 0.847, 19.906], [1.342, 8.538, 23.144], [1.342, 4.76, 21.754], [8.4, 0.969, 17.899], [4.843, 10.007, 21.749], [8.342, 3.284, 23.138], [6.586, 6.499, 19.807], [8.344, 4.758, 21.752], [0.09, 7.108, 14.549], [8.499, 7.22, 19.364], [3.094, 1.991, 23.507], [3.098, 7.243, 23.516], [8.173, 3.688, 17.733], [6.593, 5.872, 22.043], [3.097, 0.824, 19.909], [10.254, 10.362, 17.987], [2.932, 3.326, 19.143], [4.841, 4.759, 21.752], [6.59, 7.244, 23.511], [6.592, 1.992, 23.505], [3.076, 6.066, 19.967], [2.794, 4.732, 16.447], [4.839, 7.284, 21.556], [7.865, 8.869, 18.545], [4.841, 2.033, 21.552], [10.089, 1.99, 23.51], [1.342, 10.008, 21.751], [3.092, 0.622, 22.037], [1.34, 7.286, 21.561], [2.999, 8.535, 19.564], [8.235, 2.473, 19.4], [8.344, 8.536, 23.142], [9.979, 5.345, 14.143], [3.092, 9.684, 23.564], [1.339, 2.035, 21.554], [4.842, 3.284, 23.137], [10.095, 9.683, 23.567], [10.09, 7.241, 23.52], [1.338, 7.265, 19.466], [10.092, 5.874, 22.045], [1.085, 2.522, 19.557], [1.341, 3.286, 23.14], [6.595, 0.621, 22.036], [3.092, 5.874, 22.044], [4.647, 2.403, 19.458], [0.277, 1.583, 15.121], [9.919, 3.469, 19.795], [6.645, 0.747, 19.954], [6.696, 10.385, 18.247], [3.408, 10.088, 18.378], [4.676, 7.187, 19.369], [6.592, 4.432, 23.565], [5.147, 8.971, 18.332], [4.883, 1.057, 17.909], [0.068, 4.313, 17.284], [1.626, 6.786, 17.45], [10.092, 4.431, 23.568], [1.068, 8.45, 15.699], [3.091, 4.432, 23.567], [6.389, 3.299, 19.541], [2.863, 7.153, 15.455], [2.914, 6.238, 16.679], [9.085, 4.722, 17.134], [1.597, 1.524, 12.973], [0.846, 4.161, 14.689], [1.534, 1.027, 14.502], [0.244, 4.825, 12.244], [2.693, 1.721, 15.237], [6.861, 5.494, 12.108], [9.937, 9.264, 16.365], [7.485, 5.216, 10.69], [8.762, 4.827, 15.63], [1.614, 9.992, 14.431]]}, "structure_after_r2SCAN": {"cell_angstrom": [10.5, 10.5, 29.0], "elements": "O Si O O O O Si O O O Si O O Si O O Si Si Si O O Si O O O Si Si O Si O O O Si O O Si Si O O Si O Si O Si O O O O Si Si O O Si O O Si O O Si O O O O O O O Si O O O Si O O O Hf O O O O O Hf O O Hf O O Hf O O O Hf O O O Hf O O O Hf O Hf O O O O O O O O O O O Hf O O Hf Hf Hf O O Hf O O Hf Hf Hf Hf Hf Hf Hf O O O Hf Hf Hf O O O O O O Hf O O O P P O O P O O P O O O O", "tags": "01001000101100110111010010110011010010011000100000010010000101110110111111221222111211221221211221211122211212222211212222212122211111112111121211111111111111", "positions_angstrom": [[7.891, 5.193, 6.571], [9.287, 1.644, 10.596], [6.822, 0.282, 8.301], [1.609, 0.13, 8.252], [1.941, 1.626, 10.491], [0.536, 1.276, 6.13], [8.693, 3.921, 7.235], [8.406, 7.182, 8.272], [3.482, 9.013, 12.081], [0.491, 7.145, 8.165], [9.047, 4.559, 10.378], [7.762, 1.706, 10.109], [2.058, 3.404, 5.621], [9.74, 7.282, 9.211], [9.908, 6.06, 10.29], [6.975, 8.764, 10.146], [4.563, 2.6, 8.51], [2.232, 8.227, 11.498], [1.007, 5.671, 11.354], [7.729, 5.206, 13.283], [5.439, 8.671, 8.004], [9.813, 9.319, 11.455], [3.94, 5.146, 5.483], [1.858, 6.798, 5.892], [1.758, 5.345, 9.929], [4.308, 0.776, 6.181], [4.241, 4.174, 11.108], [0.871, 9.062, 11.771], [6.03, 9.64, 9.155], [7.02, 7.79, 6.098], [5.985, 9.573, 12.404], [4.028, 1.083, 12.154], [7.302, 1.797, 8.567], [9.743, 8.7, 9.935], [4.41, 7.724, 5.737], [0.564, 7.515, 6.568], [7.002, 8.488, 11.751], [9.622, 7.086, 5.941], [4.414, 2.258, 5.432], [2.639, 1.946, 11.973], [9.524, 0.408, 11.584], [1.221, 1.483, 9.054], [6.127, 2.892, 8.608], [3.434, 6.524, 6.218], [5.557, 4.538, 12.074], [3.928, 3.719, 7.555], [5.436, 10.142, 5.824], [4.317, 1.161, 7.773], [8.194, 6.815, 6.692], [3.628, 3.622, 5.966], [8.135, 2.38, 7.283], [1.892, 6.762, 12.118], [0.884, 2.815, 6.55], [3.536, 6.479, 7.828], [10.128, 1.373, 9.25], [1.424, 10.497, 6.63], [8.848, 4.271, 8.796], [2.868, 0.084, 5.893], [5.616, 8.594, 6.388], [9.566, 3.174, 11.033], [0.703, 9.109, 6.311], [6.424, 6.944, 11.994], [3.049, 3.573, 12.054], [4.877, 10.238, 10.122], [10.112, 3.799, 6.462], [4.204, 2.939, 10.04], [3.026, 6.32, 9.386], [1.507, 2.741, 8.067], [4.188, 5.569, 10.256], [8.561, 8.577, 12.219], [4.593, 10.136, 11.735], [2.652, 7.813, 9.946], [4.005, 6.433, 17.75], [10.333, 8.6, 19.319], [9.938, 0.593, 22.299], [8.191, 9.977, 22.012], [0.738, 1.699, 17.886], [6.439, 9.655, 23.824], [8.19, 7.253, 21.82], [8.186, 2.003, 21.813], [1.214, 3.18, 16.426], [8.586, 6.099, 17.976], [1.767, 9.676, 17.448], [4.688, 8.507, 23.401], [10.011, 6.164, 20.236], [10.09, 0.786, 20.128], [1.187, 8.509, 23.405], [1.187, 4.73, 22.015], [8.23, 0.968, 18.139], [4.688, 9.978, 22.009], [8.187, 3.254, 23.399], [6.44, 6.498, 20.054], [8.188, 4.728, 22.012], [0.001, 7.128, 14.674], [8.337, 7.209, 19.646], [2.939, 1.962, 23.768], [2.942, 7.213, 23.777], [8.011, 3.643, 17.882], [6.438, 5.842, 22.303], [2.916, 0.789, 20.148], [10.022, 10.319, 18.253], [2.801, 3.27, 19.378], [4.686, 4.73, 22.013], [6.435, 7.214, 23.772], [6.437, 1.962, 23.766], [2.916, 6.018, 20.21], [2.574, 4.707, 16.66], [4.684, 7.254, 21.817], [7.833, 8.906, 18.788], [4.686, 2.004, 21.812], [9.934, 1.961, 23.771], [1.187, 9.979, 22.012], [2.937, 0.593, 22.297], [1.184, 7.256, 21.822], [2.851, 8.483, 19.808], [8.086, 2.471, 19.64], [8.189, 8.506, 23.403], [9.804, 5.393, 14.344], [2.936, 9.655, 23.825], [1.184, 2.006, 21.815], [4.686, 3.254, 23.398], [9.94, 9.653, 23.828], [9.935, 7.211, 23.781], [1.191, 7.199, 19.736], [9.937, 5.844, 22.306], [0.973, 2.425, 19.795], [1.186, 3.257, 23.401], [6.44, 0.591, 22.297], [2.936, 5.845, 22.305], [4.517, 2.356, 19.723], [0.135, 1.56, 15.151], [9.812, 3.415, 19.954], [6.494, 0.725, 20.206], [6.546, 10.349, 18.515], [3.282, 10.032, 18.651], [4.518, 7.136, 19.634], [6.437, 4.403, 23.826], [5.037, 8.917, 18.634], [4.745, 1.001, 18.171], [-0.14, 4.36, 17.384], [1.471, 6.8, 17.651], [9.937, 4.402, 23.828], [0.984, 8.467, 15.947], [2.936, 4.403, 23.828], [6.246, 3.287, 19.779], [2.74, 7.095, 15.65], [2.748, 6.216, 16.904], [8.863, 4.744, 17.323], [1.562, 1.473, 13.044], [0.637, 4.148, 14.789], [1.436, 1.019, 14.634], [-0.032, 4.972, 12.27], [2.552, 1.772, 15.353], [6.836, 5.438, 12.142], [9.841, 9.249, 16.556], [7.566, 5.072, 10.8], [8.546, 4.954, 15.814], [1.546, 9.99, 14.577]]}, "run_times": ["melt and quench of 2 cells with the learned potential PET-MAD, 64 runs (158 atoms): 2,179 to 6,415 s each on 4 vCPUs (AMD EPYC, Intel Xeon).", "r²SCAN relaxation, 128 runs (158 atoms): 103 to 735 s each on 16 vCPUs (AMD EPYC, Intel Xeon).", "HSE06 single point, 4 runs (158 atoms): 361 to 470 s each on 16 vCPUs (AMD EPYC)."]}